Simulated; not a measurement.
{"formula": "C6H7NS", "space_group": "Pc", "property": "electric field gradients and quadrupole couplings", "method": {"name": "r²SCAN+rVV10", "program": "dft", "known_error": "In our tests on 74 crystals, 83 quadrupole couplings of various elements lay typically 10% from the measured ones, and within 25% four times in five, though small ones can be far off."}, "notes": ["The gradients are for atoms at rest. Vzz is the tensor's principal value of largest size. A coupling is the size of eQVzz/h, for the isotope's tabulated quadrupole moment Q (Stone, IAEA, INDC(NDS)-0833, 2021). A site's number counts its element's sites in the structure's order.", "Our tests had no ²H, and no ¹⁴N in a molecule. Where water or a CH₃, NH₃ or NH₄ group turns, a measured coupling is an average, and can be far smaller.", "The remaining notes are on the crystal's structure and ground state.", "In a crystal of molecules, the gap in r²SCAN+rVV10 was typically 35 to 45% narrower than by G₀W₀ in our tests."], "caution": "Some of these results are doubtful; see the notes after them.", "values": {"sites": {"C1": {"Vzz_1e21_V_per_m2": 2.57, "asymmetry": 0.09}, "C2": {"Vzz_1e21_V_per_m2": 2.5, "asymmetry": 0.08}, "C3": {"Vzz_1e21_V_per_m2": -2.52, "asymmetry": 0.8}, "C4": {"Vzz_1e21_V_per_m2": -2.86, "asymmetry": 0.71}, "C5": {"Vzz_1e21_V_per_m2": 2.64, "asymmetry": 0.23}, "C6": {"Vzz_1e21_V_per_m2": 2.7, "asymmetry": 0.19}, "H1": {"Vzz_1e21_V_per_m2": 2.87, "asymmetry": 0.07, "isotope": "2H", "quadrupole_coupling_size_MHz": 0.198, "highest_NQR_line_MHz": 0.152}, "H2": {"Vzz_1e21_V_per_m2": 2.82, "asymmetry": 0.07, "isotope": "2H", "quadrupole_coupling_size_MHz": 0.195, "highest_NQR_line_MHz": 0.15}, "H3": {"Vzz_1e21_V_per_m2": 2.33, "asymmetry": 0.08, "isotope": "2H", "quadrupole_coupling_size_MHz": 0.161, "highest_NQR_line_MHz": 0.124}, "H4": {"Vzz_1e21_V_per_m2": 2.47, "asymmetry": 0.08, "isotope": "2H", "quadrupole_coupling_size_MHz": 0.171, "highest_NQR_line_MHz": 0.131}, "H5": {"Vzz_1e21_V_per_m2": 1.98, "asymmetry": 0.06, "isotope": "2H", "quadrupole_coupling_size_MHz": 0.137, "highest_NQR_line_MHz": 0.105}, "H6": {"Vzz_1e21_V_per_m2": 2.88, "asymmetry": 0.07, "isotope": "2H", "quadrupole_coupling_size_MHz": 0.199, "highest_NQR_line_MHz": 0.152}, "H7": {"Vzz_1e21_V_per_m2": 2.83, "asymmetry": 0.07, "isotope": "2H", "quadrupole_coupling_size_MHz": 0.196, "highest_NQR_line_MHz": 0.15}, "N": {"Vzz_1e21_V_per_m2": 2.75, "asymmetry": 0.19, "Vzz_axis": "towards a neighbouring C", "isotope": "14N", "quadrupole_coupling_size_MHz": 1.36, "highest_NQR_line_MHz": 1.08}, "S": {"Vzz_1e21_V_per_m2": 19.9, "asymmetry": 0.21, "isotope": "33S", "quadrupole_coupling_size_MHz": 33.4, "highest_NQR_line_MHz": 16.8}}}, "structure": {"cell": {"a": 7.101, "b": 5.887, "c": 7.346, "beta": 105.24}, "sites": [["C", "2a", 0, 0.0612, 0], ["C", "2a", 0.0396, 0.4242, 0.8631], ["C", "2a", 0.1225, 0.2402, 0.9777], ["C", "2a", 0.7225, 0.2541, 0.8033], ["C", "2a", 0.8016, 0.068, 0.9135], ["C", "2a", 0.8405, 0.4321, 0.7766], ["H", "2a", 0.06, 0.0831, 0.5879], ["H", "2a", 0.1318, 0.4367, 0.3416], ["H", "2a", 0.458, 0.1159, 0.6493], ["H", "2a", 0.466, 0.4119, 0.6509], ["H", "2a", 0.4492, 0.2621, 0.8431], ["H", "2a", 0.7077, 0.0706, 0.4319], ["H", "2a", 0.779, 0.4231, 0.1898], ["N", "2a", 0.5124, 0.2629, 0.7263], ["S", "2a", 0.3732, 0.2348, 0.0926]], "relaxed_in": "r²SCAN+rVV10", "starting_structure": "a measured one from the Crystallography Open Database"}, "ground_state": {"method": "r²SCAN+rVV10", "program": "dft", "energy_above_hull_meV_per_atom": 145, "magnetic_order": "none"}, "notes_on_the_results": {"notes": ["By Löwdin's projections, N's p orbital along the axis of Vzz holds 1.26 electrons, and the two across it 1.41 each on average. These counts move charge from anions to cations, so they compare only between sites with like neighbours, and to about 0.03 electron. In our tests an imbalance of under 0.2 electron followed the gradient poorly.", "Where the asymmetry is near 1, Vzz's sign and axis say little.", "The remaining notes are on the crystal's structure and ground state.", "Its volume ends 5% smaller than in the measured structure from which it began. The calculation leaves out thermal and zero-point expansion.", "Another structure of this formula, in space group P2_1/c, made of separate C₆H₇NS molecules whose atoms are bonded differently, lies 8 meV per atom below the crystal."]}, "run_times": {"this_property": ["r²SCAN+rVV10 single point with electric field gradients (30 atoms, 150 k-points): 12 s on 16 vCPUs (AMD EPYC).", "r²SCAN+rVV10 single point (30 atoms, 150 k-points): 24 s on 16 vCPUs (AMD EPYC).", "Together these used 9.6 vCPU-minutes."]}}